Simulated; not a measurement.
{"formula": "InPS4", "space_group": "I-4", "property": "the gap and the moments in a hybrid functional", "method": {"name": "a hybrid functional, starting from the crystal as relaxed in r²SCAN", "program": "dft", "settings": {"hybrid": "PBE0"}, "run_in": "PBE0", "as_run": ["The DFT code calculated the crystal as relaxed in r²SCAN, with no atom moved, in PBE0, which has 25% exact exchange at every range, with the rest of exchange and correlation from PBE."], "in_general": "Bands and any moments are made self-consistent in the hybrid from the ground state's magnetic order, with atoms held and without spin–orbit coupling. The less a crystal screens, the more exact exchange it needs. In our tests against 125 nonmagnetic solids' measured gaps, HSE06 was mostly nearer where PBE0 gave under 5 eV, which averaged 0.5 too wide. PBE0 was nearer above. Beyond 6.5 eV both fell short. The DFT code gives the levels and the moments, and our own scripts find the band edges among them."}, "notes": ["The DFT code calculated the crystal as relaxed in r²SCAN, with no atom moved, in PBE0, which has 25% exact exchange at every range, with the rest of exchange and correlation from PBE."], "values": {"band_gap_by_PBE0_in_eV": 4.2}, "structure": {"cell": {"a": 5.757, "c": 9.043}, "sites": [["In", "2a", 0, 0, 0], ["P", "2c", 0, 0.5, 0.25], ["S", "8g", 0.1953, 0.2688, 0.3693]], "relaxed_in": "r²SCAN", "starting_structure": "a measured one from the Crystallography Open Database"}, "notes_on_the_results": {"notes": ["Band gap (PBE0): 4.20 eV, indirect, from the zone-boundary point k = (0.5, 0.5, 0) to Γ. The least direct gap is 4.33 eV, at the zone-boundary point k = (0.5, 0.5, 0). r²SCAN's own gap is 2.87 eV, and its least direct gap is 2.93 eV. Here k is in the reciprocal axes of the conventional cell."]}, "run_times": {"this_calculation": ["PBE0 single point with band energies (6 atoms, 4×4×4 k-mesh, bands at 1 k-point): 14 s on 16 vCPUs (Intel Xeon)."]}}